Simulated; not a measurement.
{"formula": "Ba4SrInGa5", "space_group": "P-6m2", "property": "Bader charges", "method": {"name": "r²SCAN, with Bader's analysis of the density", "program": "our DFT code", "known_error": "In our tests on over 100 crystals, our DFT code's and VASP's mean charges of an element differed by 0.01 e in the median, and by about 0.3 e at most, in perchlorates, where our DFT code's match a calculation with all the electrons."}, "notes": ["Sites are numbered by element in the order of the structure's list, and are given only where an element's atoms differ by 0.05 e or more.", "A Bader charge is not an oxidation state: in a salt it's usually smaller, and in an alloy it also counts how the atoms share the space.", "Our own script averages the atoms' charges, and gives any maximum of the density on a bond between two like atoms of a non-metal or metalloid to those atoms.", "Electrons between the atoms, as in an electride, count as an atom's unless the density has a maximum there."], "values": {"mean_charges_e": {"Ba": 1.07, "Sr": 1.26, "In": -2.3, "Ga": -0.65}, "charges_of_unlike_sites_e": {"Ga1": -0.77, "Ga2": -0.57}, "mean_basin_volumes_Å3": {"Ba": 30.7, "Sr": 25.1, "In": 63.6, "Ga": 26.5}}, "structure": {"cell": {"a": 6.094, "c": 10.704}, "sites": [["Ba", "2g", 0, 0, 0.332], ["Ba", "2h", "1/3", "2/3", 0.2], ["Sr", "1e", "2/3", "1/3", 0], ["In", "1a", 0, 0, 0], ["Ga", "2i", "2/3", "1/3", 0.3404], ["Ga", "3k", 0.4766, 0.5234, 0.5]], "relaxed_in": "r²SCAN", "starting_structure": "a calculated one from the Open Quantum Materials Database"}, "ground_state": {"method": "r²SCAN", "program": "our DFT code", "energy_above_hull_meV_per_atom": 18, "magnetic_order": "none"}, "run_times": {"this_property": ["Our DFT code, r²SCAN single point with Bader charges (11 atoms, 320 k-points): 33 s on 4 vCPUs (AMD EPYC)."]}}